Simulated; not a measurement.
{"material": "amorphous La₀.₈Sn₀.₂O₁.₆ on GaN", "family": "amorphous insulators on GaN and silicon carbide", "design": {"channel": "GaN", "host": "La", "guest": "Sn", "share": 0.2, "nitrogen": 0}, "what": "one periodic stack of amorphous La₀.₈Sn₀.₂O₁.₆ and GaN(0001), with two interfaces", "formula": "Ga120La32Sn8H18N120O73", "method": "Quenched from the melt with the learned potential PET-MAD, and partly relaxed in r²SCAN with the channel's inner planes held. The barriers use this stack's line-up, HSE06 edges for the channel, and dielectric-dependent PBE0 edges for the vibrating glass. The channel is two mirrored halves, whose backs are capped with hydrogen and face each other across a gap.", "check_against_measurements": {"summary": "Barriers for holes were compared with 18 photoemission values from three groups, mostly of simple oxides on GaN. A change of insulator within one group's values was 0.63 eV off, against 1.03 eV for predicting no change, but among the metal oxides alone it was hardly better than predicting no change. Barriers for electrons failed the same check (1.6 eV off, no better than no change), and oxynitrides, the interface's own dipole and the other properties are unchecked.", "properties": {"barrier for holes": {"bar": "missed, with an error in a change of 0.63 eV, where 0.5 was allowed and predicting no change gives 1.03", "least_change_taken_as_resolved": "0.65 eV"}}, "failed": {"barrier for electrons": "an error in a change of 1.63 eV, against a bar of 0.50 and 1.60 for predicting no change"}}, "known_limit": "Against 12 measured cases on GaN and SiC, ten of this method's conduction edges were within about 0.8 eV, as often high as low. MgO's was about 3 eV too low, and that of an oxide of Al and Ti 1.5 eV too high. So a change in the barrier for electrons between insulators was no better than predicting none.", "caveats": ["By our own rule, a cell is partly crystallised if its cations' strongest Bragg peak is over half a perfect crystal's. Glassy ones have 0.15 to 0.4 of it, and some lie between.", "The hybrid's gaps of these glasses can miss those of real films by about 2 eV either way. Silica's is 9.9 eV against a measured 8.9 (Afanas'ev and Stesmans, 2000), and MgO's barriers on GaN are 2.3 eV for holes and 0.1 for electrons, against a measured 1.2 and 2.8 (Supardan and colleagues, 2019)."], "against_photoemission": "This very pair wasn't compared. In the check's La₂O₃ on GaN, the barrier for holes is 0.97 eV below one group's measured value. This design may miss by another amount.", "quench_ps": 13.8, "partly_crystallised": false, "strongest_bragg_peak_of_the_cations": 0.487, "barriers_ev": {"electrons": 0.778, "holes": 0.974}, "r2scan_gap_at_one_k_point_ev": 0.029, "largest_force_left_ev_angstrom": 0.16, "structure_from_learned_potential": {"lattice_angstrom": [[9.567, 5.524, 0.0], [-9.567, 5.524, 0.0], [0.0, 0.0, 48.808]], "sites_fractional": [["Ga", 0.9956, 0.4968, 0.5765], ["Ga", 0.1712, 0.833, 0.575], ["Ga", 0.0057, 0.9992, 0.5727], ["Ga", 0.1593, 0.3298, 0.5756], ["Ga", 0.3377, 0.666, 0.5774], ["Ga", 0.3315, 0.1756, 0.5753], ["Ga", 0.5016, 0.5012, 0.5747], ["Ga", 0.6744, 0.8349, 0.5766], ["Ga", 0.501, 0.0028, 0.5762], ["Ga", 0.6635, 0.3362, 0.577], ["Ga", 0.8419, 0.6712, 0.5738], ["Ga", 0.8296, 0.1691, 0.5755], ["N", 0.1686, 0.6632, 0.5626], ["N", 0.3347, 0.0054, 0.5624], ["N", 0.1661, 0.1697, 0.5602], ["N", 0.331, 0.498, 0.5622], ["N", 0.5038, 0.8347, 0.563], ["N", 0.5012, 0.3364, 0.5609], ["N", 0.6715, 0.669, 0.5615], ["N", 0.837, 0.0033, 0.5619], ["N", 0.6641, 0.1695, 0.5618], ["N", 0.8319, 0.4992, 0.5617], ["N", 0.0067, 0.834, 0.5599], ["N", 0.9958, 0.333, 0.5613], ["Ga", 0.1668, 0.6654, 0.5227], ["Ga", 0.3337, 0.0011, 0.5226], ["Ga", 0.1672, 0.1678, 0.5214], ["Ga", 0.3327, 0.4997, 0.5226], ["Ga", 0.5004, 0.8333, 0.5229], ["Ga", 0.5007, 0.3338, 0.5219], ["Ga", 0.6673, 0.6672, 0.5221], ["Ga", 0.8334, 0.0006, 0.5223], ["Ga", 0.6662, 0.1674, 0.5224], ["Ga", 0.8329, 0.4991, 0.5223], ["Ga", 0.0011, 0.8332, 0.521], ["Ga", 0.9994, 0.3333, 0.5221], ["N", 0.0, 0.5, 0.5085], ["N", 0.1667, 0.8333, 0.5085], ["N", 0.0, 0.0, 0.5085], ["N", 0.1667, 0.3333, 0.5085], ["N", 0.3333, 0.6667, 0.5085], ["N", 0.3333, 0.1667, 0.5085], ["N", 0.5, 0.5, 0.5085], ["N", 0.6667, 0.8333, 0.5085], ["N", 0.5, 0.0, 0.5085], ["N", 0.6667, 0.3333, 0.5085], ["N", 0.8333, 0.6667, 0.5085], ["N", 0.8333, 0.1667, 0.5085], ["Ga", 0.0, 0.5, 0.4684], ["Ga", 0.1667, 0.8333, 0.4684], ["Ga", 0.0, 0.0, 0.4684], ["Ga", 0.1667, 0.3333, 0.4684], ["Ga", 0.3333, 0.6667, 0.4684], ["Ga", 0.3333, 0.1667, 0.4684], ["Ga", 0.5, 0.5, 0.4684], ["Ga", 0.6667, 0.8333, 0.4684], ["Ga", 0.5, 0.0, 0.4684], ["Ga", 0.6667, 0.3333, 0.4684], ["Ga", 0.8333, 0.6667, 0.4684], ["Ga", 0.8333, 0.1667, 0.4684], ["N", 0.1667, 0.6667, 0.4553], ["N", 0.3333, 1.0, 0.4553], ["N", 0.1667, 0.1667, 0.4553], ["N", 0.3333, 0.5, 0.4553], ["N", 0.5, 0.8333, 0.4553], ["N", 0.5, 0.3333, 0.4553], ["N", 0.6667, 0.6667, 0.4553], ["N", 0.8333, 1.0, 0.4553], ["N", 0.6667, 0.1667, 0.4553], ["N", 0.8333, 0.5, 0.4553], ["N", 0.0, 0.8333, 0.4553], ["N", 1.0, 0.3333, 0.4553], ["Ga", 0.1667, 0.6667, 0.4152], ["Ga", 0.3333, 1.0, 0.4152], ["Ga", 0.1667, 0.1667, 0.4152], ["Ga", 0.3333, 0.5, 0.4152], ["Ga", 0.5, 0.8333, 0.4152], ["Ga", 0.5, 0.3333, 0.4152], ["Ga", 0.6667, 0.6667, 0.4152], ["Ga", 0.8333, 1.0, 0.4152], ["Ga", 0.6667, 0.1667, 0.4152], ["Ga", 0.8333, 0.5, 0.4152], ["Ga", 0.0, 0.8333, 0.4152], ["Ga", 1.0, 0.3333, 0.4152], ["N", 0.0, 0.5, 0.4021], ["N", 0.1667, 0.8333, 0.4021], ["N", 0.0, 0.0, 0.4021], ["N", 0.1667, 0.3333, 0.4021], ["N", 0.3333, 0.6667, 0.4021], ["N", 0.3333, 0.1667, 0.4021], ["N", 0.5, 0.5, 0.4021], ["N", 0.6667, 0.8333, 0.4021], ["N", 0.5, 0.0, 0.4021], ["N", 0.6667, 0.3333, 0.4021], ["N", 0.8333, 0.6667, 0.4021], ["N", 0.8333, 0.1667, 0.4021], ["Ga", 0.0, 0.5, 0.362], ["Ga", 0.1667, 0.8333, 0.362], ["Ga", 0.0, 0.0, 0.362], ["Ga", 0.1667, 0.3333, 0.362], ["Ga", 0.3333, 0.6667, 0.362], ["Ga", 0.3333, 0.1667, 0.362], ["Ga", 0.5, 0.5, 0.362], ["Ga", 0.6667, 0.8333, 0.362], ["Ga", 0.5, 0.0, 0.362], ["Ga", 0.6667, 0.3333, 0.362], ["Ga", 0.8333, 0.6667, 0.362], ["Ga", 0.8333, 0.1667, 0.362], ["N", 0.1667, 0.6667, 0.3489], ["N", 0.3333, 1.0, 0.3489], ["N", 0.1667, 0.1667, 0.3489], ["N", 0.3333, 0.5, 0.3489], ["N", 0.5, 0.8333, 0.3489], ["N", 0.5, 0.3333, 0.3489], ["N", 0.6667, 0.6667, 0.3489], ["N", 0.8333, 1.0, 0.3489], ["N", 0.6667, 0.1667, 0.3489], ["N", 0.8333, 0.5, 0.3489], ["N", 0.0, 0.8333, 0.3489], ["N", 1.0, 0.3333, 0.3489], ["H", 0.3333, 1.0, 0.328], ["H", 0.1667, 0.1667, 0.328], ["H", 0.3333, 0.5, 0.328], ["H", 0.5, 0.8333, 0.328], ["H", 0.6667, 0.6667, 0.328], ["H", 0.6667, 0.1667, 0.328], ["H", 0.8333, 0.5, 0.328], ["H", 0.0, 0.8333, 0.328], ["H", 1.0, 0.3333, 0.328], ["Ga", 0.9969, 0.5012, 0.0114], ["Ga", 0.1632, 0.8323, 0.9977], ["Ga", 0.9933, 0.9967, 0.9975], ["Ga", 0.1728, 0.329, 0.9997], ["Ga", 0.327, 0.6603, 0.9999], ["Ga", 0.333, 0.1574, 0.999], ["Ga", 0.4998, 0.4924, 0.9977], ["Ga", 0.6592, 0.8223, 0.9988], ["Ga", 0.5018, 0.9954, 0.9984], ["Ga", 0.6663, 0.3276, 1.0], ["Ga", 0.8334, 0.6653, 0.9986], ["Ga", 0.8329, 0.168, 0.9996], ["N", 0.1647, 0.6693, 0.0143], ["N", 0.3325, 0.9914, 0.0127], ["N", 0.1635, 0.1589, 0.0125], ["N", 0.3355, 0.4968, 0.0131], ["N", 0.495, 0.826, 0.013], ["N", 0.4983, 0.3266, 0.0128], ["N", 0.6655, 0.6598, 0.0126], ["N", 0.8274, 0.9963, 0.0121], ["N", 0.6659, 0.1625, 0.0136], ["N", 0.8292, 0.4998, 0.0149], ["N", 0.9983, 0.8329, 0.0123], ["N", 0.004, 0.3346, 0.0137], ["Ga", 0.1704, 0.6711, 0.0543], ["Ga", 0.3338, 0.9991, 0.0524], ["Ga", 0.1663, 0.1646, 0.0524], ["Ga", 0.3345, 0.4998, 0.0527], ["Ga", 0.5002, 0.8332, 0.0526], ["Ga", 0.4992, 0.3326, 0.0525], ["Ga", 0.666, 0.6656, 0.0524], ["Ga", 0.8325, 0.9986, 0.0522], ["Ga", 0.6661, 0.1657, 0.053], ["Ga", 0.8293, 0.5004, 0.0546], ["Ga", 0.0001, 0.8337, 0.0522], ["Ga", 0.0007, 0.3301, 0.0542], ["N", 0.0, 0.5, 0.0663], ["N", 0.1667, 0.8333, 0.0663], ["N", 0.0, 0.0, 0.0663], ["N", 0.1667, 0.3333, 0.0663], ["N", 0.3333, 0.6667, 0.0663], ["N", 0.3333, 0.1667, 0.0663], ["N", 0.5, 0.5, 0.0663], ["N", 0.6667, 0.8333, 0.0663], ["N", 0.5, 0.0, 0.0663], ["N", 0.6667, 0.3333, 0.0663], ["N", 0.8333, 0.6667, 0.0663], ["N", 0.8333, 0.1667, 0.0663], ["Ga", 0.0, 0.5, 0.1064], ["Ga", 0.1667, 0.8333, 0.1064], ["Ga", 0.0, 0.0, 0.1064], ["Ga", 0.1667, 0.3333, 0.1064], ["Ga", 0.3333, 0.6667, 0.1064], ["Ga", 0.3333, 0.1667, 0.1064], ["Ga", 0.5, 0.5, 0.1064], ["Ga", 0.6667, 0.8333, 0.1064], ["Ga", 0.5, 0.0, 0.1064], ["Ga", 0.6667, 0.3333, 0.1064], ["Ga", 0.8333, 0.6667, 0.1064], ["Ga", 0.8333, 0.1667, 0.1064], ["N", 0.1667, 0.6667, 0.1195], ["N", 0.3333, 1.0, 0.1195], ["N", 0.1667, 0.1667, 0.1195], ["N", 0.3333, 0.5, 0.1195], ["N", 0.5, 0.8333, 0.1195], ["N", 0.5, 0.3333, 0.1195], ["N", 0.6667, 0.6667, 0.1195], ["N", 0.8333, 1.0, 0.1195], ["N", 0.6667, 0.1667, 0.1195], ["N", 0.8333, 0.5, 0.1195], ["N", 0.0, 0.8333, 0.1195], ["N", 1.0, 0.3333, 0.1195], ["Ga", 0.1667, 0.6667, 0.1596], ["Ga", 0.3333, 1.0, 0.1596], ["Ga", 0.1667, 0.1667, 0.1596], ["Ga", 0.3333, 0.5, 0.1596], ["Ga", 0.5, 0.8333, 0.1596], ["Ga", 0.5, 0.3333, 0.1596], ["Ga", 0.6667, 0.6667, 0.1596], ["Ga", 0.8333, 1.0, 0.1596], ["Ga", 0.6667, 0.1667, 0.1596], ["Ga", 0.8333, 0.5, 0.1596], ["Ga", 0.0, 0.8333, 0.1596], ["Ga", 1.0, 0.3333, 0.1596], ["N", 0.0, 0.5, 0.1728], ["N", 0.1667, 0.8333, 0.1728], ["N", 0.0, 0.0, 0.1728], ["N", 0.1667, 0.3333, 0.1728], ["N", 0.3333, 0.6667, 0.1728], ["N", 0.3333, 0.1667, 0.1728], ["N", 0.5, 0.5, 0.1728], ["N", 0.6667, 0.8333, 0.1728], ["N", 0.5, 0.0, 0.1728], ["N", 0.6667, 0.3333, 0.1728], ["N", 0.8333, 0.6667, 0.1728], ["N", 0.8333, 0.1667, 0.1728], ["Ga", 0.0, 0.5, 0.2129], ["Ga", 0.1667, 0.8333, 0.2129], ["Ga", 0.0, 0.0, 0.2129], ["Ga", 0.1667, 0.3333, 0.2129], ["Ga", 0.3333, 0.6667, 0.2129], ["Ga", 0.3333, 0.1667, 0.2129], ["Ga", 0.5, 0.5, 0.2129], ["Ga", 0.6667, 0.8333, 0.2129], ["Ga", 0.5, 0.0, 0.2129], ["Ga", 0.6667, 0.3333, 0.2129], ["Ga", 0.8333, 0.6667, 0.2129], ["Ga", 0.8333, 0.1667, 0.2129], ["N", 0.1667, 0.6667, 0.226], ["N", 0.3333, 1.0, 0.226], ["N", 0.1667, 0.1667, 0.226], ["N", 0.3333, 0.5, 0.226], ["N", 0.5, 0.8333, 0.226], ["N", 0.5, 0.3333, 0.226], ["N", 0.6667, 0.6667, 0.226], ["N", 0.8333, 1.0, 0.226], ["N", 0.6667, 0.1667, 0.226], ["N", 0.8333, 0.5, 0.226], ["N", 0.0, 0.8333, 0.226], ["N", 1.0, 0.3333, 0.226], ["H", 0.3333, 1.0, 0.2469], ["H", 0.1667, 0.1667, 0.2469], ["H", 0.3333, 0.5, 0.2469], ["H", 0.5, 0.8333, 0.2469], ["H", 0.6667, 0.6667, 0.2469], ["H", 0.6667, 0.1667, 0.2469], ["H", 0.8333, 0.5, 0.2469], ["H", 0.0, 0.8333, 0.2469], ["H", 1.0, 0.3333, 0.2469], ["O", 0.4988, 0.0042, 0.6136], ["La", 0.7913, 0.6395, 0.8629], ["O", 0.8804, 0.6917, 0.6105], ["La", 0.5489, 0.8626, 0.6406], ["O", 0.8558, 0.841, 0.7652], ["La", 0.9349, 0.0906, 0.6364], ["O", 0.4264, 0.0164, 0.8601], ["O", 0.0688, 0.8719, 0.7193], ["O", 0.4477, 0.47, 0.9053], ["O", 0.7641, 0.1085, 0.8297], ["O", 0.4282, 0.8415, 0.6848], ["O", 0.2008, 0.9974, 0.6562], ["La", 0.5768, 0.3666, 0.7071], ["O", 0.745, 0.1282, 0.7571], ["O", 0.3365, 0.2224, 0.6111], ["O", 0.8214, 0.4396, 0.795], ["La", 0.7884, 0.0095, 0.7891], ["La", 0.1515, 0.6185, 0.6414], ["O", 0.8216, 0.0383, 0.8918], ["O", 0.3495, 0.6648, 0.615], ["O", 0.266, 0.5339, 0.6781], ["Sn", 0.0913, 0.3736, 0.6979], ["O", 0.896, 0.8654, 0.6577], ["O", 0.0258, 0.7058, 0.6618], ["O", 0.2282, 0.2105, 0.8739], ["Sn", 0.4335, 0.6776, 0.7006], ["O", 0.0385, 0.137, 0.7789], ["O", 0.5328, 0.4022, 0.7584], ["La", 0.9574, 0.7105, 0.7927], ["O", 0.0985, 0.2426, 0.6695], ["O", 0.0747, 0.414, 0.8612], ["O", 0.0358, 0.6348, 0.7504], ["O", 0.806, 0.161, 0.6127], ["Sn", 0.0411, 0.8491, 0.634], ["Sn", 0.5539, 0.6557, 0.8238], ["La", 0.6964, 0.6136, 0.6396], ["O", 0.5204, 0.9921, 0.9615], ["O", 0.8638, 0.752, 0.9057], ["O", 0.6338, 0.7948, 0.9618], ["Sn", 0.045, 0.0029, 0.7519], ["O", 0.732, 0.4755, 0.6704], ["La", 0.3183, 0.3999, 0.6396], ["Sn", 0.9896, 0.835, 0.9393], ["O", 0.866, 0.2008, 0.9631], ["O", 0.6845, 0.363, 0.849], ["O", 0.9747, 0.4769, 0.6135], ["O", 0.6992, 0.7914, 0.8503], ["La", 0.2003, 0.8279, 0.8516], ["O", 0.1244, 0.4396, 0.7812], ["La", 0.7367, 0.0007, 0.9373], ["La", 0.7883, 0.3193, 0.6452], ["La", 0.3585, 0.9626, 0.9299], ["O", 0.1473, 0.8237, 0.9596], ["O", 0.5784, 0.1752, 0.6795], ["Sn", 0.0658, 0.5443, 0.8895], ["O", 0.4827, 0.2155, 0.9136], ["O", 0.1392, 0.9166, 0.774], ["O", 0.9971, 0.8457, 0.8444], ["La", 0.9242, 0.5998, 0.7024], ["O", 0.2057, 0.745, 0.8952], ["O", 0.3918, 0.2935, 0.6737], ["O", 0.9712, 0.59, 0.8582], ["O", 0.9596, 0.9751, 0.9601], ["La", 0.6082, 0.9388, 0.8648], ["O", 0.4964, 0.4749, 0.9604], ["O", 0.3777, 0.5591, 0.7348], ["O", 0.516, 0.4782, 0.8457], ["O", 0.1809, 0.8217, 0.6122], ["O", 0.3303, 0.1317, 0.9624], ["La", 0.3019, 0.4495, 0.8685], ["O", 0.5105, 0.5215, 0.6115], ["La", 0.59, 0.3874, 0.8028], ["O", 0.984, 0.4384, 0.6745], ["O", 0.5738, 0.7892, 0.7922], ["La", 0.616, 0.6499, 0.7567], ["La", 0.0374, 0.4279, 0.95], ["O", 0.6498, 0.3437, 0.6141], ["La", 0.8747, 0.3481, 0.8356], ["O", 0.1697, 0.3245, 0.9623], ["La", 0.2852, 0.2526, 0.9319], ["La", 0.9993, 0.0091, 0.8762], ["La", 0.4627, 0.2358, 0.8696], ["La", 0.6321, 0.0518, 0.71], ["O", 0.7134, 0.623, 0.8058], ["O", 0.7283, 0.6216, 0.7176], ["O", 0.164, 0.7257, 0.8099], ["La", 0.2984, 0.6538, 0.7908], ["O", 0.1277, 0.311, 0.6124], ["O", 0.4148, 0.5036, 0.7962], ["O", 0.9054, 0.4638, 0.9151], ["O", 0.7035, 0.8421, 0.6136], ["O", 0.5264, 0.8689, 0.9099], ["Sn", 0.206, 0.8384, 0.7425], ["La", 0.4241, 0.1314, 0.6406], ["La", 0.4389, 0.6413, 0.934], ["O", 0.1871, 0.4825, 0.912], ["O", 0.397, 0.6807, 0.8404], ["La", 0.907, 0.3679, 0.7581], ["O", 0.0366, 0.9953, 0.6091], ["O", 0.7454, 0.0208, 0.6734], ["La", 0.6799, 0.4612, 0.933], ["O", 0.2455, 0.1587, 0.7384], ["O", 0.2731, 0.628, 0.9642], ["O", 0.1329, 0.9884, 0.9138], ["O", 0.5645, 0.6771, 0.6712], ["O", 0.6028, 0.8212, 0.7245], ["La", 0.2594, 0.3436, 0.7638], ["O", 0.7802, 0.3672, 0.722], ["La", 0.1773, 0.1055, 0.6929], ["O", 0.9655, 0.0541, 0.7192], ["O", 0.7181, 0.355, 0.9648], ["O", 0.8488, 0.6618, 0.9611], ["La", 0.7989, 0.8506, 0.6994]]}, "structure_after_r2scan": {"lattice_angstrom": [[9.567, 5.524, 0.0], [-9.567, 5.524, 0.0], [0.0, 0.0, 48.808]], "sites_fractional": [["Ga", 0.0072, 0.5039, 0.5756], ["Ga", 0.171, 0.8332, 0.5737], ["Ga", 0.0081, 0.9986, 0.5726], ["Ga", 0.159, 0.3283, 0.5738], ["Ga", 0.3394, 0.6674, 0.5774], ["Ga", 0.3331, 0.1748, 0.5757], ["Ga", 0.5048, 0.5031, 0.5748], ["Ga", 0.675, 0.8368, 0.5766], ["Ga", 0.4991, 0.0028, 0.5761], ["Ga", 0.6649, 0.3352, 0.5757], ["Ga", 0.8404, 0.6699, 0.5744], ["Ga", 0.8302, 0.1739, 0.5752], ["N", 0.1743, 0.6667, 0.5614], ["N", 0.3339, 0.0056, 0.5621], ["N", 0.1678, 0.1678, 0.5599], ["N", 0.3321, 0.4977, 0.5625], ["N", 0.5049, 0.8358, 0.5632], ["N", 0.5018, 0.3367, 0.561], ["N", 0.6721, 0.6705, 0.5617], ["N", 0.8392, 0.0064, 0.5626], ["N", 0.6625, 0.168, 0.5614], ["N", 0.8361, 0.4997, 0.5622], ["N", 0.0044, 0.8315, 0.5598], ["N", 0.9965, 0.3349, 0.5606], ["Ga", 0.1678, 0.6661, 0.5219], ["Ga", 0.3338, 0.0013, 0.5222], ["Ga", 0.1674, 0.167, 0.521], ["Ga", 0.3332, 0.5002, 0.5224], ["Ga", 0.5004, 0.8334, 0.5228], ["Ga", 0.5002, 0.3337, 0.5217], ["Ga", 0.6675, 0.6674, 0.522], ["Ga", 0.8335, 0.0009, 0.5223], ["Ga", 0.6657, 0.1667, 0.5219], ["Ga", 0.8337, 0.4995, 0.5223], ["Ga", 0.0003, 0.8326, 0.5209], ["Ga", 0.9992, 0.3335, 0.5214], ["N", 0.0, 0.5, 0.5085], ["N", 0.1667, 0.8333, 0.5085], ["N", 0.0, 0.0, 0.5085], ["N", 0.1667, 0.3333, 0.5085], ["N", 0.3333, 0.6667, 0.5085], ["N", 0.3333, 0.1667, 0.5085], ["N", 0.5, 0.5, 0.5085], ["N", 0.6667, 0.8333, 0.5085], ["N", 0.5, 0.0, 0.5085], ["N", 0.6667, 0.3333, 0.5085], ["N", 0.8333, 0.6667, 0.5085], ["N", 0.8333, 0.1667, 0.5085], ["Ga", 0.0, 0.5, 0.4684], ["Ga", 0.1667, 0.8333, 0.4684], ["Ga", 0.0, 0.0, 0.4684], ["Ga", 0.1667, 0.3333, 0.4684], ["Ga", 0.3333, 0.6667, 0.4684], ["Ga", 0.3333, 0.1667, 0.4684], ["Ga", 0.5, 0.5, 0.4684], ["Ga", 0.6667, 0.8333, 0.4684], ["Ga", 0.5, 0.0, 0.4684], ["Ga", 0.6667, 0.3333, 0.4684], ["Ga", 0.8333, 0.6667, 0.4684], ["Ga", 0.8333, 0.1667, 0.4684], ["N", 0.1667, 0.6667, 0.4553], ["N", 0.3333, 1.0, 0.4553], ["N", 0.1667, 0.1667, 0.4553], ["N", 0.3333, 0.5, 0.4553], ["N", 0.5, 0.8333, 0.4553], ["N", 0.5, 0.3333, 0.4553], ["N", 0.6667, 0.6667, 0.4553], ["N", 0.8333, 1.0, 0.4553], ["N", 0.6667, 0.1667, 0.4553], ["N", 0.8333, 0.5, 0.4553], ["N", 0.0, 0.8333, 0.4553], ["N", 1.0, 0.3333, 0.4553], ["Ga", 0.1667, 0.6667, 0.4152], ["Ga", 0.3333, 1.0, 0.4152], ["Ga", 0.1667, 0.1667, 0.4152], ["Ga", 0.3333, 0.5, 0.4152], ["Ga", 0.5, 0.8333, 0.4152], ["Ga", 0.5, 0.3333, 0.4152], ["Ga", 0.6667, 0.6667, 0.4152], ["Ga", 0.8333, 1.0, 0.4152], ["Ga", 0.6667, 0.1667, 0.4152], ["Ga", 0.8333, 0.5, 0.4152], ["Ga", 0.0, 0.8333, 0.4152], ["Ga", 1.0, 0.3333, 0.4152], ["N", 0.0, 0.5, 0.4021], ["N", 0.1667, 0.8333, 0.4021], ["N", 0.0, 0.0, 0.4021], ["N", 0.1667, 0.3333, 0.4021], ["N", 0.3333, 0.6667, 0.4021], ["N", 0.3333, 0.1667, 0.4021], ["N", 0.5, 0.5, 0.4021], ["N", 0.6667, 0.8333, 0.4021], ["N", 0.5, 0.0, 0.4021], ["N", 0.6667, 0.3333, 0.4021], ["N", 0.8333, 0.6667, 0.4021], ["N", 0.8333, 0.1667, 0.4021], ["Ga", 0.0, 0.5, 0.362], ["Ga", 0.1667, 0.8333, 0.362], ["Ga", 0.0, 0.0, 0.362], ["Ga", 0.1667, 0.3333, 0.362], ["Ga", 0.3333, 0.6667, 0.362], ["Ga", 0.3333, 0.1667, 0.362], ["Ga", 0.5, 0.5, 0.362], ["Ga", 0.6667, 0.8333, 0.362], ["Ga", 0.5, 0.0, 0.362], ["Ga", 0.6667, 0.3333, 0.362], ["Ga", 0.8333, 0.6667, 0.362], ["Ga", 0.8333, 0.1667, 0.362], ["N", 0.1667, 0.6667, 0.3489], ["N", 0.3333, 1.0, 0.3489], ["N", 0.1667, 0.1667, 0.3489], ["N", 0.3333, 0.5, 0.3489], ["N", 0.5, 0.8333, 0.3489], ["N", 0.5, 0.3333, 0.3489], ["N", 0.6667, 0.6667, 0.3489], ["N", 0.8333, 1.0, 0.3489], ["N", 0.6667, 0.1667, 0.3489], ["N", 0.8333, 0.5, 0.3489], ["N", 0.0, 0.8333, 0.3489], ["N", 1.0, 0.3333, 0.3489], ["H", 0.3333, 1.0, 0.328], ["H", 0.1667, 0.1667, 0.328], ["H", 0.3333, 0.5, 0.328], ["H", 0.5, 0.8333, 0.328], ["H", 0.6667, 0.6667, 0.328], ["H", 0.6667, 0.1667, 0.328], ["H", 0.8333, 0.5, 0.328], ["H", 0.0, 0.8333, 0.328], ["H", 1.0, 0.3333, 0.328], ["Ga", 0.9979, 0.5035, 0.0118], ["Ga", 0.1644, 0.8354, 0.9978], ["Ga", 0.9945, 0.9993, 0.9979], ["Ga", 0.1736, 0.3317, 0.0], ["Ga", 0.328, 0.6629, 0.0002], ["Ga", 0.3334, 0.16, 0.9991], ["Ga", 0.5008, 0.4953, 0.9978], ["Ga", 0.6604, 0.825, 0.9994], ["Ga", 0.503, 0.9982, 0.9991], ["Ga", 0.6671, 0.3303, 0.0002], ["Ga", 0.8356, 0.6688, 0.9989], ["Ga", 0.8348, 0.1715, 0.0002], ["N", 0.1658, 0.672, 0.0142], ["N", 0.3337, 0.9942, 0.0128], ["N", 0.1643, 0.1614, 0.0126], ["N", 0.3369, 0.4993, 0.0132], ["N", 0.496, 0.8282, 0.0134], ["N", 0.4989, 0.3289, 0.0128], ["N", 0.6667, 0.6618, 0.0127], ["N", 0.8283, 0.9988, 0.0123], ["N", 0.6672, 0.1654, 0.0139], ["N", 0.8301, 0.5021, 0.0149], ["N", 0.9999, 0.8358, 0.0125], ["N", 0.0057, 0.3372, 0.0139], ["Ga", 0.1707, 0.6718, 0.0543], ["Ga", 0.3337, 0.9994, 0.0525], ["Ga", 0.1663, 0.1649, 0.0525], ["Ga", 0.3347, 0.5, 0.0527], ["Ga", 0.5002, 0.8334, 0.0528], ["Ga", 0.499, 0.3329, 0.0525], ["Ga", 0.6661, 0.6657, 0.0525], ["Ga", 0.8326, 0.9989, 0.0524], ["Ga", 0.6661, 0.166, 0.0532], ["Ga", 0.829, 0.5006, 0.0546], ["Ga", 0.0003, 0.8341, 0.0523], ["Ga", 0.0009, 0.3304, 0.0543], ["N", 0.0, 0.5, 0.0663], ["N", 0.1667, 0.8333, 0.0663], ["N", 0.0, 0.0, 0.0663], ["N", 0.1667, 0.3333, 0.0663], ["N", 0.3333, 0.6667, 0.0663], ["N", 0.3333, 0.1667, 0.0663], ["N", 0.5, 0.5, 0.0663], ["N", 0.6667, 0.8333, 0.0663], ["N", 0.5, 0.0, 0.0663], ["N", 0.6667, 0.3333, 0.0663], ["N", 0.8333, 0.6667, 0.0663], ["N", 0.8333, 0.1667, 0.0663], ["Ga", 0.0, 0.5, 0.1064], ["Ga", 0.1667, 0.8333, 0.1064], ["Ga", 0.0, 0.0, 0.1064], ["Ga", 0.1667, 0.3333, 0.1064], ["Ga", 0.3333, 0.6667, 0.1064], ["Ga", 0.3333, 0.1667, 0.1064], ["Ga", 0.5, 0.5, 0.1064], ["Ga", 0.6667, 0.8333, 0.1064], ["Ga", 0.5, 0.0, 0.1064], ["Ga", 0.6667, 0.3333, 0.1064], ["Ga", 0.8333, 0.6667, 0.1064], ["Ga", 0.8333, 0.1667, 0.1064], ["N", 0.1667, 0.6667, 0.1195], ["N", 0.3333, 1.0, 0.1195], ["N", 0.1667, 0.1667, 0.1195], ["N", 0.3333, 0.5, 0.1195], ["N", 0.5, 0.8333, 0.1195], ["N", 0.5, 0.3333, 0.1195], ["N", 0.6667, 0.6667, 0.1195], ["N", 0.8333, 1.0, 0.1195], ["N", 0.6667, 0.1667, 0.1195], ["N", 0.8333, 0.5, 0.1195], ["N", 0.0, 0.8333, 0.1195], ["N", 1.0, 0.3333, 0.1195], ["Ga", 0.1667, 0.6667, 0.1596], ["Ga", 0.3333, 1.0, 0.1596], ["Ga", 0.1667, 0.1667, 0.1596], ["Ga", 0.3333, 0.5, 0.1596], ["Ga", 0.5, 0.8333, 0.1596], ["Ga", 0.5, 0.3333, 0.1596], ["Ga", 0.6667, 0.6667, 0.1596], ["Ga", 0.8333, 1.0, 0.1596], ["Ga", 0.6667, 0.1667, 0.1596], ["Ga", 0.8333, 0.5, 0.1596], ["Ga", 0.0, 0.8333, 0.1596], ["Ga", 1.0, 0.3333, 0.1596], ["N", 0.0, 0.5, 0.1728], ["N", 0.1667, 0.8333, 0.1728], ["N", 0.0, 0.0, 0.1728], ["N", 0.1667, 0.3333, 0.1728], ["N", 0.3333, 0.6667, 0.1728], ["N", 0.3333, 0.1667, 0.1728], ["N", 0.5, 0.5, 0.1728], ["N", 0.6667, 0.8333, 0.1728], ["N", 0.5, 0.0, 0.1728], ["N", 0.6667, 0.3333, 0.1728], ["N", 0.8333, 0.6667, 0.1728], ["N", 0.8333, 0.1667, 0.1728], ["Ga", 0.0, 0.5, 0.2129], ["Ga", 0.1667, 0.8333, 0.2129], ["Ga", 0.0, 0.0, 0.2129], ["Ga", 0.1667, 0.3333, 0.2129], ["Ga", 0.3333, 0.6667, 0.2129], ["Ga", 0.3333, 0.1667, 0.2129], ["Ga", 0.5, 0.5, 0.2129], ["Ga", 0.6667, 0.8333, 0.2129], ["Ga", 0.5, 0.0, 0.2129], ["Ga", 0.6667, 0.3333, 0.2129], ["Ga", 0.8333, 0.6667, 0.2129], ["Ga", 0.8333, 0.1667, 0.2129], ["N", 0.1667, 0.6667, 0.226], ["N", 0.3333, 1.0, 0.226], ["N", 0.1667, 0.1667, 0.226], ["N", 0.3333, 0.5, 0.226], ["N", 0.5, 0.8333, 0.226], ["N", 0.5, 0.3333, 0.226], ["N", 0.6667, 0.6667, 0.226], ["N", 0.8333, 1.0, 0.226], ["N", 0.6667, 0.1667, 0.226], ["N", 0.8333, 0.5, 0.226], ["N", 0.0, 0.8333, 0.226], ["N", 1.0, 0.3333, 0.226], ["H", 0.3333, 1.0, 0.2469], ["H", 0.1667, 0.1667, 0.2469], ["H", 0.3333, 0.5, 0.2469], ["H", 0.5, 0.8333, 0.2469], ["H", 0.6667, 0.6667, 0.2469], ["H", 0.6667, 0.1667, 0.2469], ["H", 0.8333, 0.5, 0.2469], ["H", 0.0, 0.8333, 0.2469], ["H", 1.0, 0.3333, 0.2469], ["O", 0.4865, 0.0042, 0.6134], ["La", 0.7878, 0.6567, 0.8653], ["O", 0.8646, 0.6824, 0.6116], ["La", 0.5565, 0.8845, 0.6415], ["O", 0.8432, 0.9082, 0.7546], ["La", 0.9206, 0.0817, 0.6329], ["O", 0.4291, 0.0341, 0.8641], ["O", 0.0451, 0.9089, 0.7185], ["O", 0.4608, 0.4823, 0.9038], ["O", 0.7669, 0.1355, 0.832], ["O", 0.3731, 0.7998, 0.6769], ["O", 0.2167, 0.9653, 0.6551], ["La", 0.5427, 0.3734, 0.7101], ["O", 0.7529, 0.1703, 0.7598], ["O", 0.3345, 0.2161, 0.6119], ["O", 0.8344, 0.4771, 0.7992], ["La", 0.7928, 0.0456, 0.7907], ["La", 0.1926, 0.6699, 0.6448], ["O", 0.8256, 0.0577, 0.8934], ["O", 0.3529, 0.6643, 0.6151], ["O", 0.2497, 0.5047, 0.6817], ["Sn", 0.0775, 0.3299, 0.6942], ["O", 0.9085, 0.8747, 0.6607], ["O", 0.9899, 0.6667, 0.6588], ["O", 0.2298, 0.2304, 0.8728], ["Sn", 0.4253, 0.6862, 0.6999], ["O", 0.0485, 0.1755, 0.7798], ["O", 0.5258, 0.4278, 0.7602], ["La", 0.968, 0.7521, 0.7971], ["O", 0.0966, 0.2188, 0.665], ["O", 0.089, 0.4469, 0.8598], ["O", 0.0064, 0.6648, 0.75], ["O", 0.8074, 0.1821, 0.6125], ["Sn", 0.0342, 0.8392, 0.634], ["Sn", 0.5633, 0.6909, 0.8237], ["La", 0.6888, 0.6249, 0.6429], ["O", 0.5243, 0.9973, 0.9623], ["O", 0.862, 0.7636, 0.9071], ["O", 0.6332, 0.7973, 0.9626], ["Sn", 0.049, 0.0546, 0.7496], ["O", 0.7069, 0.4602, 0.6707], ["La", 0.3094, 0.4012, 0.6367], ["Sn", 0.9951, 0.8441, 0.9395], ["O", 0.8676, 0.2074, 0.9638], ["O", 0.6876, 0.3953, 0.8528], ["O", 0.0223, 0.5007, 0.6129], ["O", 0.7089, 0.8187, 0.8508], ["La", 0.2016, 0.8521, 0.8557], ["O", 0.1447, 0.4928, 0.7739], ["La", 0.741, 0.0068, 0.9385], ["La", 0.8363, 0.3867, 0.6406], ["La", 0.3653, 0.974, 0.9296], ["O", 0.1519, 0.8324, 0.9597], ["O", 0.5161, 0.1579, 0.6925], ["Sn", 0.077, 0.5643, 0.8907], ["O", 0.4861, 0.2291, 0.9148], ["O", 0.1273, 0.9524, 0.7719], ["O", 0.9988, 0.8672, 0.8438], ["La", 0.8926, 0.6033, 0.7031], ["O", 0.2125, 0.7631, 0.8983], ["O", 0.3865, 0.3035, 0.6705], ["O", 0.9771, 0.6164, 0.8615], ["O", 0.9606, 0.9801, 0.9605], ["La", 0.6096, 0.9585, 0.8665], ["O", 0.4969, 0.4782, 0.9603], ["O", 0.3863, 0.5715, 0.7335], ["O", 0.5268, 0.5101, 0.8438], ["O", 0.1651, 0.8062, 0.6104], ["O", 0.3273, 0.1358, 0.9625], ["La", 0.3097, 0.4708, 0.8678], ["O", 0.5157, 0.5182, 0.6119], ["La", 0.6003, 0.4243, 0.8035], ["O", 0.9489, 0.3961, 0.6858], ["O", 0.5798, 0.8278, 0.7927], ["La", 0.6164, 0.6854, 0.756], ["La", 0.0406, 0.4331, 0.9503], ["O", 0.6513, 0.3361, 0.6131], ["La", 0.8726, 0.3731, 0.8398], ["O", 0.1711, 0.3282, 0.9627], ["La", 0.2882, 0.2627, 0.9321], ["La", 0.0004, 0.0298, 0.8766], ["La", 0.4645, 0.2554, 0.8711], ["La", 0.6769, 0.1273, 0.7126], ["O", 0.7184, 0.6638, 0.8022], ["O", 0.716, 0.6484, 0.715], ["O", 0.1724, 0.7663, 0.8115], ["La", 0.3107, 0.6963, 0.7928], ["O", 0.1161, 0.2912, 0.6098], ["O", 0.4167, 0.545, 0.7966], ["O", 0.9148, 0.4727, 0.9157], ["O", 0.7022, 0.8492, 0.6141], ["O", 0.5301, 0.8791, 0.911], ["Sn", 0.1788, 0.8578, 0.7412], ["La", 0.4562, 0.1625, 0.6417], ["La", 0.4418, 0.6498, 0.934], ["O", 0.1959, 0.494, 0.9116], ["O", 0.4073, 0.713, 0.8418], ["La", 0.9116, 0.4124, 0.7607], ["O", 0.0332, 0.9864, 0.6093], ["O", 0.7469, 0.0401, 0.6722], ["La", 0.6826, 0.4696, 0.9335], ["O", 0.2435, 0.1981, 0.7326], ["O", 0.276, 0.6315, 0.9644], ["O", 0.1353, 0.9976, 0.913], ["O", 0.5591, 0.6936, 0.6709], ["O", 0.5862, 0.8492, 0.7212], ["La", 0.2711, 0.3773, 0.7651], ["O", 0.754, 0.3828, 0.7254], ["La", 0.1923, 0.0925, 0.6875], ["O", 0.9828, 0.1616, 0.7186], ["O", 0.7153, 0.3567, 0.9648], ["O", 0.8532, 0.6683, 0.9613], ["La", 0.7995, 0.889, 0.701]]}, "definitions": "The barrier for holes is the channel's valence edge less the insulator's, and that for electrons is the insulator's conduction edge less the channel's. By our own rule, the glass's valence edge passes over one filled level for every 20 anions, which in oxides usually puts it 0.2 to 0.7 eV under the highest, and with nitrogen can put it further. Its conduction edge passes over up to as many empty levels that are spread over fewer than ten atoms.", "run_times": ["r²SCAN and HSE06 on the channel's crystal (4 atoms): 11 s on 16 vCPUs (Intel Xeon).", "melt, quench and vibrations of the glass with PET-MAD, 6 runs (91 atoms): 1,310 to 1,636 s each on 4 vCPUs (AMD EPYC).", "r²SCAN relaxation of the glass in the DFT code, 6 runs (91 atoms): 396 to 929 s each on 16 vCPUs (Intel Xeon).", "levels of the glass in the DFT code, once with HSE06 and twice with dielectric-dependent PBE0, 6 runs (91 atoms): 290 to 1,377 s each on 16 vCPUs (Intel Xeon).", "melt and quench of the insulator on the channel with PET-MAD, 10 runs (281 atoms): 1,137 to 1,614 s each on 16 vCPUs (AMD EPYC).", "r²SCAN relaxation of the stack in the DFT code, 10 runs (371 atoms): 678 to 2,433 s each on 16 vCPUs (AMD EPYC, Intel Xeon)."]}